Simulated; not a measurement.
{"material": "amorphous Ta₀.₈Mg₀.₂O₁.₆N₀.₄ on GaN", "family": "amorphous insulators on GaN and silicon carbide", "design": {"channel": "GaN", "host": "Ta", "guest": "Mg", "share": 0.2, "nitrogen": 0.2}, "what": "one cell of amorphous Ta₀.₈Mg₀.₂O₁.₆N₀.₄", "formula": "Mg7Ta28N14O56", "method": "Quenched from the melt with the learned potential PET-MAD, which also gave the vibrations, and relaxed with its cell in r²SCAN (our DFT code). The gap with vibrations is from one snapshot, so its difference from the gap at rest is noisy. A gap is at Γ. It passes over one filled level for every 20 anions, and up to as many empty ones that are spread over fewer than ten atoms. The optical permittivity is from r²SCAN in VASP.", "check_against_measurements": {"summary": "Barriers for holes were compared with 18 photoemission values from three groups, mostly of simple oxides on GaN. A change of insulator within one group's values was 0.63 eV off, against 1.03 eV for predicting no change, but among the metal oxides alone it was hardly better than predicting no change. Barriers for electrons failed the same check (1.6 eV off, no better than no change), and oxynitrides, the interface's own dipole and the other properties are unchecked.", "properties": {"barrier for holes": {"bar": "missed, with an error in a change of 0.63 eV, where 0.5 was allowed and predicting no change gives 1.03", "least_change_taken_as_resolved": "0.65 eV"}}, "failed": {"barrier for electrons": "an error in a change of 1.63 eV, against a bar of 0.50 and 1.60 for predicting no change"}}, "known_limit": "Against 12 measured cases on GaN and SiC, ten of this method's conduction edges were within about 0.8 eV, as often high as low. MgO's was about 3 eV too low, and that of an oxide of Al and Ti 1.5 eV too high. So a change in the barrier for electrons between insulators was no better than predicting none.", "caveats": ["By our own rule, a cell is partly crystallised if its cations' strongest Bragg peak is over half a perfect crystal's. Glassy ones have 0.15 to 0.4 of it, and some lie between.", "The hybrid's gaps of these glasses can miss those of real films by about 2 eV either way. Silica's is 9.9 eV against a measured 8.9 (Afanas'ev and Stesmans, 2000), and MgO's barriers on GaN are 2.3 eV for holes and 0.1 for electrons, against a measured 1.2 and 2.8 (Supardan and colleagues, 2019)."], "quench_ps": 14.7, "partly_crystallised": false, "density_g_cm3": 7.35, "optical_permittivity_zz": 4.716, "gap_ev": {"r2scan": 3.39, "hse06": 4.239, "dielectric_dependent_pbe0": 4.691, "dielectric_dependent_pbe0_with_vibrations": 4.366}, "cations": {"Mg": {"anions_around": 5.0, "median_bond_angstrom": 2.078}, "Ta": {"anions_around": 5.607, "median_bond_angstrom": 1.986}}, "largest_force_left_ev_angstrom": 0.053, "structure_from_learned_potential": {"lattice_angstrom": [[11.274, 0.0, 0.0], [0.0, 11.274, 0.0], [0.0, 0.0, 11.274]], "sites_fractional": [["O", 0.2652, 0.4632, 0.5669], ["O", 0.5953, 0.1139, 0.0824], ["O", 0.7353, 0.4539, 0.6294], ["O", 0.1444, 0.0038, 0.0377], ["O", 0.5424, 0.4382, 0.7649], ["O", 0.692, 0.2632, 0.4253], ["Ta", 0.4946, 0.2622, 0.7961], ["Ta", 0.7138, 0.4231, 0.8084], ["Ta", 0.4734, 0.6289, 0.2831], ["Ta", 0.4541, 0.1038, 0.1842], ["Ta", 0.2909, 0.0347, 0.9571], ["Mg", 0.4534, 0.5906, 0.7808], ["Ta", 0.7244, 0.9674, 0.034], ["N", 0.3452, 0.0273, 0.6292], ["O", 0.3433, 0.5983, 0.3898], ["O", 0.033, 0.5225, 0.0555], ["Ta", 0.2685, 0.3101, 0.5065], ["N", 0.878, 0.902, 0.0077], ["O", 0.7491, 0.9989, 0.2128], ["Ta", 0.202, 0.6147, 0.1134], ["O", 0.4449, 0.0973, 0.8414], ["O", 0.3357, 0.3206, 0.7845], ["Ta", 0.7098, 0.2531, 0.0457], ["Mg", 0.2506, 0.3, 0.1889], ["O", 0.6598, 0.314, 0.1966], ["O", 0.5112, 0.6808, 0.9271], ["N", 0.1718, 0.2937, 0.3718], ["O", 0.971, 0.8433, 0.4972], ["O", 0.368, 0.0452, 0.3211], ["O", 0.8151, 0.287, 0.7398], ["Ta", 0.6742, 0.6557, 0.0176], ["Ta", 0.0233, 0.3498, 0.025], ["O", 0.0117, 0.2401, 0.8905], ["Ta", 0.7482, 0.1064, 0.3341], ["O", 0.833, 0.6438, 0.095], ["O", 0.674, 0.502, 0.9556], ["N", 0.1458, 0.6993, 0.5188], ["O", 0.804, 0.1228, 0.9892], ["Ta", 0.5498, 0.7808, 0.5496], ["O", 0.7494, 0.0142, 0.6944], ["O", 0.5832, 0.6015, 0.1576], ["N", 0.0987, 0.7539, 0.0108], ["O", 0.3257, 0.1611, 0.0711], ["Ta", 0.2011, 0.7376, 0.859], ["O", 0.8887, 0.826, 0.7037], ["O", 0.2435, 0.8517, 0.3418], ["O", 0.5213, 0.958, 0.509], ["Mg", 0.7694, 0.5927, 0.5108], ["N", 0.9336, 0.5822, 0.5884], ["O", 0.4837, 0.6342, 0.6041], ["Mg", 0.7162, 0.2686, 0.5926], ["O", 0.8974, 0.1778, 0.2983], ["O", 0.294, 0.6565, 0.7297], ["Ta", 0.9257, 0.589, 0.2282], ["N", 0.3193, 0.8599, 0.917], ["O", 0.4271, 0.2858, 0.46], ["O", 0.1711, 0.9921, 0.4987], ["N", 0.079, 0.6651, 0.2571], ["N", 0.9912, 0.069, 0.6719], ["O", 0.5433, 0.4806, 0.3508], ["Ta", 0.2982, 0.6334, 0.5512], ["N", 0.5605, 0.1905, 0.6609], ["O", 0.1949, 0.2155, 0.6235], ["O", 0.012, 0.8951, 0.248], ["O", 0.9445, 0.4285, 0.2679], ["O", 0.7929, 0.0198, 0.4626], ["Ta", 0.4374, 0.7948, 0.0333], ["Ta", 0.3351, 0.9551, 0.4606], ["Ta", 0.027, 0.8914, 0.0801], ["Ta", 0.9269, 0.4246, 0.6533], ["N", 0.6335, 0.2846, 0.9004], ["O", 0.3631, 0.7995, 0.5248], ["Mg", 0.7202, 0.8454, 0.7782], ["Ta", 0.1703, 0.2802, 0.8059], ["O", 0.2662, 0.609, 0.9511], ["Ta", 0.1624, 0.0251, 0.6724], ["O", 0.575, 0.1245, 0.311], ["Ta", 0.9987, 0.2994, 0.3582], ["O", 0.1815, 0.3642, 0.9502], ["O", 0.25, 0.4731, 0.1683], ["O", 0.6491, 0.9571, 0.8926], ["Mg", 0.9303, 0.6377, 0.9253], ["O", 0.4173, 0.9603, 0.0929], ["O", 0.0772, 0.3946, 0.7207], ["Ta", 0.8787, 0.9662, 0.6045], ["N", 0.205, 0.1047, 0.8279], ["O", 0.7069, 0.744, 0.5629], ["O", 0.0781, 0.2684, 0.1521], ["O", 0.1501, 0.866, 0.7292], ["O", 0.0519, 0.6678, 0.7921], ["O", 0.8295, 0.626, 0.3497], ["Ta", 0.5531, 0.3164, 0.3379], ["O", 0.4258, 0.2726, 0.2259], ["O", 0.8689, 0.4951, 0.8221], ["O", 0.6104, 0.8217, 0.0781], ["Ta", 0.0932, 0.7994, 0.3706], ["Ta", 0.0116, 0.7202, 0.6334], ["Mg", 0.8804, 0.1421, 0.8196], ["N", 0.358, 0.7038, 0.1563], ["N", 0.9376, 0.328, 0.5102], ["O", 0.851, 0.3463, 0.0386], ["O", 0.5438, 0.7458, 0.3714], ["O", 0.5487, 0.856, 0.7077], ["O", 0.7581, 0.7143, 0.8858], ["Ta", 0.5028, 0.0246, 0.6813]]}, "structure_after_r2scan": {"lattice_angstrom": [[11.084, 0.035, 0.157], [0.035, 11.6, -0.176], [0.157, -0.176, 11.125]], "sites_fractional": [["O", 0.2542, 0.4705, 0.5607], ["O", 0.6008, 0.1129, 0.087], ["O", 0.7372, 0.4532, 0.6357], ["O", 0.1468, 0.0012, 0.0374], ["O", 0.5384, 0.431, 0.7698], ["O", 0.6879, 0.2751, 0.4213], ["Ta", 0.4968, 0.256, 0.7879], ["Ta", 0.7123, 0.4183, 0.8112], ["Ta", 0.4774, 0.6264, 0.2825], ["Ta", 0.4498, 0.1047, 0.1878], ["Ta", 0.2955, 0.0344, 0.9508], ["Mg", 0.4423, 0.5813, 0.7884], ["Ta", 0.7314, 0.9694, 0.0374], ["N", 0.3469, 0.0257, 0.6229], ["O", 0.3346, 0.6044, 0.3824], ["O", 0.0311, 0.5261, 0.0542], ["Ta", 0.2543, 0.3126, 0.516], ["N", 0.8867, 0.9017, 0.0208], ["O", 0.7451, 0.9937, 0.2227], ["Ta", 0.2128, 0.6229, 0.1121], ["O", 0.4504, 0.0955, 0.8353], ["O", 0.3366, 0.3093, 0.7558], ["Ta", 0.7083, 0.25, 0.0453], ["Mg", 0.2509, 0.3145, 0.1926], ["O", 0.6467, 0.3182, 0.192], ["O", 0.518, 0.6839, 0.9232], ["N", 0.1682, 0.2977, 0.3734], ["O", 0.9578, 0.8436, 0.4976], ["O", 0.3651, 0.0442, 0.3243], ["O", 0.821, 0.287, 0.7391], ["Ta", 0.6781, 0.66, 0.0151], ["Ta", 0.025, 0.3597, 0.0248], ["O", 0.0139, 0.2472, 0.8886], ["Ta", 0.7465, 0.1144, 0.3323], ["O", 0.8334, 0.6475, 0.0984], ["O", 0.6775, 0.5057, 0.9538], ["N", 0.1401, 0.7085, 0.5218], ["O", 0.8066, 0.1185, 0.9853], ["Ta", 0.5436, 0.7697, 0.5575], ["O", 0.7135, 0.9873, 0.672], ["O", 0.5859, 0.5964, 0.1539], ["N", 0.1071, 0.754, 0.0155], ["O", 0.3295, 0.1567, 0.0674], ["Ta", 0.2035, 0.7466, 0.858], ["O", 0.8834, 0.832, 0.7094], ["O", 0.2563, 0.8444, 0.3373], ["O", 0.5258, 0.9436, 0.5005], ["Mg", 0.7673, 0.587, 0.5189], ["N", 0.9351, 0.5804, 0.5919], ["O", 0.4776, 0.6253, 0.6025], ["Mg", 0.7385, 0.268, 0.5832], ["O", 0.8868, 0.1929, 0.2783], ["O", 0.2903, 0.6575, 0.7288], ["Ta", 0.9266, 0.5965, 0.2315], ["N", 0.3273, 0.8635, 0.9136], ["O", 0.4151, 0.2908, 0.4661], ["O", 0.1651, 0.9677, 0.4992], ["N", 0.0778, 0.6788, 0.2559], ["N", 0.9791, 0.0577, 0.682], ["O", 0.5332, 0.4802, 0.3506], ["Ta", 0.2918, 0.6319, 0.5475], ["N", 0.5728, 0.186, 0.6536], ["O", 0.1807, 0.2, 0.6176], ["O", 0.0221, 0.9113, 0.2625], ["O", 0.9522, 0.4421, 0.2757], ["O", 0.8058, 0.0565, 0.4702], ["Ta", 0.4415, 0.8003, 0.0323], ["Ta", 0.3422, 0.9461, 0.4593], ["Ta", 0.0363, 0.8911, 0.0921], ["Ta", 0.9325, 0.4282, 0.6553], ["N", 0.633, 0.2821, 0.9004], ["O", 0.362, 0.7947, 0.5292], ["Mg", 0.7104, 0.825, 0.7702], ["Ta", 0.1708, 0.2743, 0.8014], ["O", 0.2748, 0.6162, 0.9457], ["Ta", 0.1601, 0.0219, 0.6705], ["O", 0.5704, 0.1331, 0.3161], ["Ta", 0.9926, 0.3056, 0.3516], ["O", 0.1876, 0.3656, 0.9437], ["O", 0.2544, 0.4824, 0.164], ["O", 0.6594, 0.9384, 0.8966], ["Mg", 0.9356, 0.6306, 0.9266], ["O", 0.423, 0.9616, 0.0943], ["O", 0.0871, 0.3877, 0.7081], ["Ta", 0.8684, 0.9625, 0.6024], ["N", 0.2055, 0.1054, 0.8275], ["O", 0.7011, 0.7298, 0.5909], ["O", 0.0799, 0.282, 0.1511], ["O", 0.1518, 0.8729, 0.7382], ["O", 0.051, 0.6763, 0.7922], ["O", 0.8258, 0.631, 0.3565], ["Ta", 0.5453, 0.3193, 0.3416], ["O", 0.4179, 0.2693, 0.2297], ["O", 0.8788, 0.485, 0.8244], ["O", 0.6144, 0.8185, 0.0822], ["Ta", 0.0989, 0.8092, 0.3758], ["Ta", 0.0015, 0.7223, 0.6366], ["Mg", 0.8874, 0.1513, 0.8234], ["N", 0.3641, 0.7082, 0.1556], ["N", 0.9265, 0.3279, 0.5076], ["O", 0.8506, 0.3422, 0.0396], ["O", 0.5538, 0.7339, 0.3771], ["O", 0.5287, 0.8552, 0.7107], ["O", 0.7703, 0.7058, 0.8818], ["Ta", 0.5154, 0.0219, 0.6694]]}, "run_times": ["r²SCAN and HSE06 on the channel's crystal in our DFT code (4 atoms): 11 s on 16 vCPUs (Intel Xeon).", "melt, quench and vibrations of the glass with PET-MAD, 6 runs (105 atoms): 1,422 to 2,024 s each on 4 vCPUs (AMD EPYC).", "r²SCAN relaxation of the glass in our DFT code, 6 runs (105 atoms): 217 to 990 s each on 16 vCPUs (Intel Xeon).", "levels of the glass in our DFT code, once with HSE06 and twice with dielectric-dependent PBE0, 6 runs (105 atoms): 327 to 1,261 s each on 16 vCPUs (Intel Xeon).", "melt and quench of the insulator on the channel with PET-MAD, 10 runs (281 atoms): 540 to 1,543 s each on 16 vCPUs (AMD EPYC, Intel Xeon).", "r²SCAN relaxation of the stack in our DFT code, 10 runs (371 atoms): 435 to 1,227 s each on 16 vCPUs (Intel Xeon)."]}